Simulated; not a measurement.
{"formula": "Sr3Al2Si4", "space_group": "C2/m", "property": "plasma frequency and Fermi velocity", "method": {"name": "r²SCAN", "program": "The DFT code and BoltzTraP2 26.3.1", "known_error": "In our tests on 28 metals, its plasma frequencies missed the measured ones by 13% in the median and were mostly too high, most of all in the magnets Fe and FeSn, at 1.7 and 2.6 times the measured."}, "notes": ["BoltzTraP2 interpolated the bands from 2018 irreducible k-points. The sums over the Fermi surface are at 300 K, without spin–orbit coupling. The plasma frequency is Drude's, unscreened. All electrons are taken to have one mean free path λ, which isn't calculated. Correlations that make electrons heavier are left out."], "caution": "Some of these results are doubtful; see the notes after them.", "structure": {"cell": {"a": 12.592, "b": 4.119, "c": 8.744, "beta": 109.75}, "sites": [["Sr", "2a", 0, 0, 0], ["Sr", "4i", 0.3973, 0, 0.3158], ["Al", "4i", 0.2953, 0, 0.6541], ["Si", "4i", 0.1115, 0, 0.3935], ["Si", "4i", 0.281, 0, 0.9449]], "relaxed_in": "r²SCAN", "starting_structure": "a calculated one from the Alexandria database"}, "values": {"plasma_frequency_eV": 0.89, "rms_fermi_velocity_1e5_m_per_s": 3.76, "resistivity_times_mean_free_path_1e-16_ohm_m2": 252, "lowest_plasma_frequency_eV": 0.56, "highest_plasma_frequency_eV": 1.17, "resistivity_times_mean_free_path_along_best_axis_1e-16_ohm_m2": 170, "resistivity_times_mean_free_path_along_worst_axis_1e-16_ohm_m2": 521}, "ground_state": {"method": "r²SCAN", "program": "dft", "energy_above_hull_meV_per_atom": 11, "magnetic_order": "none"}, "notes_on_the_results": {"notes": ["The plasma frequency is 1.17 eV along b, 0.84 at 15° from a and 0.56 at 15° from the normal to the ab plane, with a root mean square of 0.89. On their own k-mesh, these sums have 0.051 states per eV and atom at the Fermi level.", "The resistivity times λ is 170 × 10⁻¹⁶ Ω m² along b, 245 at 9° from a and 521 at 9° from the normal to the ab plane, with a harmonic mean of 252.", "In this method it has few carriers, whose number rests on a slight overlap of the bands, so these figures are only rough."]}, "run_times": {"this_property": ["r²SCAN single point with band energies, 7 runs (9 atoms, 225 k-points): from 8 s (bands at 111 k-points) to 40 s (bands at 2,018 k-points) on 16 vCPUs (AMD EPYC), summing to 1.7 min.", "BoltzTraP2, band interpolation and Boltzmann transport, 4 runs (9 atoms, 4 bands): from 3 s (262 irreducible k-points) to 26 s (2,018 irreducible k-points) on 4 vCPUs (AMD EPYC), summing to 38 s.", "Together these used 30 vCPU-minutes."]}}